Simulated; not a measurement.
{"formula": "Ag6SeF5", "space_group": "C2/m", "property": "Bader charges", "method": {"name": "r²SCAN, with Bader's analysis of the density", "program": "our DFT code", "known_error": "In our tests on over 100 crystals, our DFT code's and VASP's mean charges of an element differed by 0.01 e in the median, and by about 0.3 e at most, in perchlorates, where our DFT code's match a calculation with all the electrons."}, "notes": ["Sites are numbered by element in the order of the structure's list, and are given only where an element's atoms differ by 0.05 e or more.", "A Bader charge is not an oxidation state: in a salt it's usually smaller, and in an alloy it also counts how the atoms share the space.", "Our own script averages the atoms' charges, and gives any maximum of the density on a bond between two like atoms of a non-metal or metalloid to those atoms.", "Electrons between the atoms, as in an electride, count as an atom's unless the density has a maximum there."], "values": {"mean_charges_e": {"Ag": 0.69, "Se": -0.37, "F": -0.75}, "charges_of_unlike_sites_e": {"Ag1": 0.65, "Ag2": 0.71}, "mean_basin_volumes_Å3": {"Ag": 17.2, "Se": 20.4, "F": 12.0}}, "structure": {"cell": {"a": 6.448, "b": 11.681, "c": 5.252, "beta": 111.6}, "sites": [["Ag", "4i", 0.2376, 0, 0.6936], ["Ag", "8j", 0.2461, 0.1702, 0.2344], ["Se", "2a", 0, 0, 0], ["F", "2d", 0, 0.5, 0.5], ["F", "4g", 0, 0.3466, 0], ["F", "4h", 0, 0.2008, 0.5]], "relaxed_in": "r²SCAN", "starting_structure": "a calculated one from the Alexandria database"}, "ground_state": {"method": "r²SCAN", "program": "our DFT code", "energy_above_hull_meV_per_atom": 24, "magnetic_order": "none"}, "run_times": {"this_property": ["Our DFT code, r²SCAN single point with Bader charges (12 atoms, 525 k-points): 18 s on 16 vCPUs (AMD EPYC)."]}}